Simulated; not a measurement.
{"formula": "TbZnSn", "space_group": "P6_3/mmc", "property": "surface energy and work function", "of": {"face": "(1 0 -1 0)", "termination": "0.5 Tb (out of 2 Tb), with Zn (out of ZnSn) at 1.29 Å, Sn (out of ZnSn) at 2.57 Å, 1.5 Tb (out of 2 Tb) at 3.86 Å and ZnSn at 5.15 Å beneath it as cut"}, "method": {"name": "r²SCAN on a slab", "program": "our DFT code", "known_error": "In our r²SCAN tests, work functions were 0.2 eV too low on average and up to 0.7 (37 faces of 16 crystals), and five elements' mean surface energies within 21% of measurement; compounds' are untested."}, "notes": ["The surface stress is rough: in our test on one face of a metal, it went from 0.8 to 1.9 N/m with the mesh and the thickness.", "The cut isn't flat, but goes round some atoms.", "The cut breaks 16.7 Tb–Sn (3.17 to 3.37 Å), 16.7 Tb–Zn (2.95 to 3.65 Å) and 5.6 Zn–Sn (2.68 Å) bonds per nm², for the two new faces together.", "The slab is bare and stoichiometric. A learned potential (PET-OMat) chose its cut and starting positions, from which r²SCAN relaxed it, with its middle held. A reconstruction may have been missed, and no other thickness was tried.", "The values leave out spin–orbit coupling.", "The remaining notes are on the crystal's structure and ground state.", "Tb is calculated as trivalent, with its 4f electrons held in the core, so their moment and levels are left out. Its PAW file is pslibrary's, regenerated with an added f projector that was set by agreement with VASP.", "The ground state's values with spin–orbit coupling are our DFT code's without it, plus the changes that VASP finds in r²SCAN, since our DFT code can't add it with our PAW files that hold 4f electrons in the core."], "structure": {"cell": {"a": 4.46, "c": 16.099}, "sites": [["Tb", "2a", 0, 0, 0], ["Tb", "2b", 0, 0, 0.25], ["Zn", "4f", "1/3", "2/3", 0.161], ["Sn", "4f", "1/3", "2/3", 0.6146]], "relaxed_in": "r²SCAN", "starting_structure": "a calculated one from the Materials Project", "slab": {"atoms": 36, "thickness_A": 11.6, "surface_cell": {"a": 4.46, "b": 16.1, "gamma": 90.0}}}, "values": {"surface_energy_J_per_m2": 1.43, "work_function_eV": 3.18, "tensile_surface_stress_averaged_over_directions_N_per_m": 0.9, "outer_atoms_move_out_from_slab_middle_A": {"Tb": -0.28}}, "ground_state": {"method": "r²SCAN", "program": "our DFT code", "energy_above_hull_meV_per_atom": 0, "magnetic_order_without_4f_moments": "none"}, "notes_on_the_results": {"notes": ["Another cut of this face gives 1.45 J/m²."]}, "run_times": {"this_property": ["The learned potential PET-OMat, first guess at the structure, which DFT may not use (12 atoms): 7 s on 4 vCPUs (Intel Xeon).", "The learned potential PET-OMat, screening and relaxations of candidate slabs, 3 runs (at most 112 atoms): from 33 s (1 face) to 4.7 min (14 faces) on 16 vCPUs (AMD EPYC), summing to 6.0 min.", "Our DFT code, r²SCAN relaxation in a fixed cell, 5 runs (cell with vacuum): from 15 s (12 atoms, 81 k-points, 5 steps) to 1.8 min (36 atoms, 27 k-points, 8 steps) on 16 vCPUs (AMD EPYC), summing to 5.2 min.", "Our DFT code, r²SCAN single point, 8 runs: from 9 s (12 atoms, 845 k-points) to 76 s (48 atoms, 39 k-points, cell with vacuum) on 16 vCPUs (AMD EPYC), summing to 6.1 min.", "Our DFT code, r²SCAN single point (12 atoms, 169 k-points, cell with vacuum): 38 s on 4 vCPUs (AMD EPYC).", "Together these used 4.7 vCPU-hours.", "These runs were for 5 cuts of its faces together."]}}